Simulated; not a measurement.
{"material": "monolayer antimonene on Pb(111)", "family": "contacts to monolayer semiconductors", "design": {"channel": "antimonene", "contact": "Pb", "face": null}, "system": "monolayer antimonene on Pb(111)", "channel": "antimonene", "contact": "Pb", "contact_structure": "fcc", "contact_face": "(111)", "method": "One unstrained sheet on a slab of the contact, relaxed in r²SCAN+rVV10 by our DFT code, with 0.1 eV of Gaussian smearing, from a structure that the learned potential PET-MAD had chosen and relaxed. The free sheet's HSE06 band edges, with spin–orbit shifts from r²SCAN in VASP, are placed by the electrostatic potential at the sheet's innermost atoms. The values are the cells' weighted mean.", "check_against_measurements": {"summary": "Against published spectra of 18 monolayers on clean conductors (such as those of Bruix et al.), hole barriers were 0.20 eV off (root mean square, and 0.64 at worst), and the change from one channel to another 0.13 eV off, while three monolayer transistors' electron barriers (Xing et al. and Liu et al.) were 0.16 to 0.63 eV under the calculated ones. The change from one contact to another is much less sure: in those spectra it was 0.23 eV off, no better than predicting no change (0.20), and in devices, mostly of thicker flakes that were calculated as one sheet, it was 0.34 eV off against 0.42, a gain that rests on one laboratory's series, with only 5 of 14 large calculated changes measured at half their size or more. One more measured contact gave no result, as its relaxation didn't settle. A later comparison, with one spectrum each of MoSSe, WSSe, PtTe₂, phosphorene, arsenene and PbI₂ (such as that of Sakano et al.), was worse: their hole barriers were 0.38 eV off (0.73 for phosphorene), and a change of channel 0.41 eV, against 0.73 for predicting none. Beyond those, only the dichalcogenides of Mo and W, PtSe₂, InSe and GaSe were compared. The other properties, the metallic compounds and most of the other contacts weren't.", "properties": {"electron barrier": {"bar": "missed, with an error of 0.23 eV in a change of contact in spectra, against 0.20 for predicting no change, though it met the bar in devices and, over all the spectra, for a change of channel", "least_change_taken_as_resolved": "0.45 eV"}, "hole barrier": {"bar": "missed, with an error of 0.23 eV in a change of contact in spectra, against 0.20 for predicting no change, though it met the bar in devices and, over all the spectra, for a change of channel", "least_change_taken_as_resolved": "0.45 eV"}}, "failed": {"a barrier's change between two contacts, against spectra": "an error in a change of 0.23 eV, against a bar of 0.40 and 0.20 for predicting no change, though it beat that against devices"}}, "limits": "This is an ideal, clean and static contact to an undoped sheet, unlike a metal that is evaporated straight onto one. The free sheet's edges are moved rigidly, which leaves out the contact's screening of the gap and the mixing of their states. Barriers read from transistors can be far lower. Only pure Fe, Co and Ni have spin, and no charge density wave is looked for, though a contact's free top layer can relax into one. The sheet can shift one thin slab's work function by up to about 0.3 eV.", "definitions": "The electron barrier is the sheet's conduction edge less the Fermi level, and the hole barrier the Fermi level less its valence edge. The spacing is between the two facing planes of atoms. The work of separation parts the two without letting either relax.", "free_sheet": {"structure": "buckled honeycomb", "lattice_A": [4.071, 4.071], "ionisation_energy_eV": 4.9, "electron_affinity_eV": 3.431}, "values": {"electron_barrier_eV": 0.66, "hole_barrier_eV": 0.809, "work_function_of_slab_underside_eV": 3.901, "vacuum_level_change_on_adding_sheet_eV": 0.215, "rigid_work_of_separation_J_per_m2": 0.423, "spacing_between_outer_planes_A": 3.21}, "cells": [{"contact_thickness": "4 planes", "contact_strains": [0.0064, 0.0064], "area_A2": 43.05, "weight": 0.5, "values": {"electron_barrier_eV": 0.731, "hole_barrier_eV": 0.738, "work_function_of_slab_underside_eV": 4.025, "vacuum_level_change_on_adding_sheet_eV": 0.157, "rigid_work_of_separation_J_per_m2": 0.347, "spacing_between_outer_planes_A": 3.333}, "largest_force_eV_per_A": 0.015, "structure_from_learned_potential": {"cell_A": [[0.0, 7.051, 0.0], [-6.106, -3.525, 0.0], [0.0, 0.0, 27.434]], "symbols": ["Sb", "Sb", "Sb", "Sb", "Sb", "Sb", "Pb", "Pb", "Pb", "Pb", "Pb", "Pb", "Pb", "Pb", "Pb", "Pb", "Pb", "Pb", "Pb", "Pb", "Pb", "Pb"], "positions_A": [[-6.822, 2.756, 18.794], [-4.79, 3.948, 20.43], [-2.748, 2.765, 18.799], [-0.694, 3.924, 20.434], [-4.784, 6.278, 18.748], [-2.766, 7.452, 20.424], [-0.021, 3.541, 15.499], [-3.07, 1.73, 15.518], [0.024, 0.04, 15.518], [-3.022, -1.78, 15.545], [-5.088, 1.763, 12.766], [-2.035, 3.525, 12.766], [-5.088, -1.763, 12.766], [-2.035, 0.0, 12.766], [-4.071, 3.525, 9.725], [-1.018, 5.288, 9.725], [-4.071, 0.0, 9.725], [-1.018, 1.763, 9.725], [-3.053, -1.763, 7.0], [0.0, 0.0, 7.0], [-3.053, 1.763, 7.0], [0.0, 3.525, 7.0]]}, "structure_after_dft": {"cell_A": [[0.0, 7.051, 0.0], [-6.106, -3.525, 0.0], [0.0, 0.0, 27.434]], "symbols": ["Sb", "Sb", "Sb", "Sb", "Sb", "Sb", "Pb", "Pb", "Pb", "Pb", "Pb", "Pb", "Pb", "Pb", "Pb", "Pb", "Pb", "Pb", "Pb", "Pb", "Pb", "Pb"], "positions_A": [[-6.83, 2.761, 18.819], [-4.795, 3.944, 20.444], [-2.762, 2.767, 18.818], [-0.707, 3.928, 20.433], [-4.79, 6.275, 18.781], [-2.774, 7.455, 20.431], [-0.062, 3.553, 15.45], [-3.042, 1.68, 15.481], [0.064, 0.039, 15.481], [-3.046, -1.765, 15.481], [-5.088, 1.763, 12.695], [-2.035, 3.525, 12.695], [-5.088, -1.763, 12.695], [-2.035, 0.0, 12.695], [-4.071, 3.525, 9.782], [-1.018, 5.288, 9.782], [-4.071, 0.0, 9.782], [-1.018, 1.763, 9.782], [-3.053, -1.763, 7.034], [0.0, 0.0, 7.034], [-3.053, 1.763, 7.034], [0.0, 3.525, 7.034]]}}, {"contact_thickness": "5 planes", "contact_strains": [0.0064, 0.0064], "area_A2": 43.05, "weight": 0.5, "values": {"electron_barrier_eV": 0.589, "hole_barrier_eV": 0.881, "work_function_of_slab_underside_eV": 3.777, "vacuum_level_change_on_adding_sheet_eV": 0.272, "rigid_work_of_separation_J_per_m2": 0.5, "spacing_between_outer_planes_A": 3.086}, "largest_force_eV_per_A": 0.005, "structure_from_learned_potential": {"cell_A": [[0.0, 7.051, 0.0], [-6.106, -3.525, 0.0], [0.0, 0.0, 30.221]], "symbols": ["Sb", "Sb", "Sb", "Sb", "Sb", "Sb", "Pb", "Pb", "Pb", "Pb", "Pb", "Pb", "Pb", "Pb", "Pb", "Pb", "Pb", "Pb", "Pb", "Pb", "Pb", "Pb", "Pb", "Pb", "Pb", "Pb"], "positions_A": [[-9.885, 0.963, 21.581], [-7.85, 2.151, 23.218], [-5.811, 0.962, 21.591], [-3.752, 2.126, 23.215], [-7.835, 4.479, 21.532], [-5.825, 5.653, 23.221], [-0.017, 3.498, 18.372], [-3.055, 1.775, 18.337], [0.047, -0.035, 18.394], [-3.033, -1.729, 18.355], [-5.088, 1.763, 15.579], [-2.035, 3.525, 15.579], [-5.088, -1.763, 15.579], [-2.035, 0.0, 15.579], [-4.071, 3.525, 12.688], [-1.018, 5.288, 12.688], [-4.071, 0.0, 12.688], [-1.018, 1.763, 12.688], [-3.053, -1.763, 9.735], [0.0, 0.0, 9.735], [-3.053, 1.763, 9.735], [0.0, 3.525, 9.735], [-2.035, 0.0, 7.0], [-5.088, -1.763, 7.0], [-2.035, 3.525, 7.0], [-5.088, 1.763, 7.0]]}, "structure_after_dft": {"cell_A": [[0.0, 7.051, 0.0], [-6.106, -3.525, 0.0], [0.0, 0.0, 30.221]], "symbols": ["Sb", "Sb", "Sb", "Sb", "Sb", "Sb", "Pb", "Pb", "Pb", "Pb", "Pb", "Pb", "Pb", "Pb", "Pb", "Pb", "Pb", "Pb", "Pb", "Pb", "Pb", "Pb", "Pb", "Pb", "Pb", "Pb"], "positions_A": [[-9.909, 0.959, 21.455], [-7.862, 2.158, 23.083], [-5.825, 0.985, 21.467], [-3.767, 2.137, 23.081], [-7.847, 4.476, 21.398], [-5.848, 5.652, 23.074], [0.02, 3.439, 18.334], [-3.105, 1.783, 18.306], [0.04, -0.025, 18.443], [-2.978, -1.71, 18.332], [-5.088, 1.763, 15.552], [-2.035, 3.525, 15.552], [-5.088, -1.763, 15.552], [-2.035, 0.0, 15.552], [-4.071, 3.525, 12.725], [-1.018, 5.288, 12.725], [-4.071, 0.0, 12.725], [-1.018, 1.763, 12.725], [-3.053, -1.763, 9.824], [0.0, 0.0, 9.824], [-3.053, 1.763, 9.824], [0.0, 3.525, 9.824], [-2.035, 0.0, 7.113], [-5.088, -1.763, 7.113], [-2.035, 3.525, 7.113], [-5.088, 1.763, 7.113]]}}], "run_times": ["starting structure from the learned potential PET-MAD, 2 runs (22 to 26 atoms): 28 to 34 s each on 16 vCPUs (AMD EPYC).", "r²SCAN+rVV10 relaxation in our DFT code, 2 runs (22 to 26 atoms): 62 to 119 s each on 16 vCPUs (AMD EPYC).", "r²SCAN+rVV10 single point in our DFT code, 2 runs (22 to 26 atoms): 68 to 143 s each on 16 vCPUs (AMD EPYC, Intel Xeon).", "r²SCAN+rVV10 single points on the whole and its two parts in our DFT code (22 atoms): 40 s on 16 vCPUs (AMD EPYC).", "r²SCAN+rVV10 single points on the whole and its two parts in our DFT code (26 atoms): 73 s on 16 vCPUs (AMD EPYC)."]}